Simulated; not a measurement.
{"material": "amorphous Y₀.₉Mg₀.₁O₁.₄₅ on 4H-SiC", "family": "amorphous insulators on GaN and silicon carbide", "design": {"channel": "4H-SiC", "host": "Y", "guest": "Mg", "share": 0.1, "nitrogen": 0}, "what": "one periodic stack of amorphous Y₀.₉Mg₀.₁O₁.₄₅ and 4H-SiC(0001), with two interfaces", "formula": "Mg4Y34C120H24O67Si120", "method": "Quenched from the melt with the learned potential PET-MAD, and partly relaxed in r²SCAN with the channel's inner planes held. The barriers use this stack's line-up, HSE06 edges for the channel, and dielectric-dependent PBE0 edges for the vibrating glass. The channel is two mirrored halves, whose backs are capped with hydrogen and face each other across a gap.", "check_against_measurements": {"summary": "Barriers for holes were compared with 18 photoemission values from three groups, mostly of simple oxides on GaN. A change of insulator within one group's values was 0.63 eV off, against 1.03 eV for predicting no change, but among the metal oxides alone it was hardly better than predicting no change. Barriers for electrons failed the same check (1.6 eV off, no better than no change), and oxynitrides, the interface's own dipole and the other properties are unchecked.", "properties": {"barrier for holes": {"bar": "missed, with an error in a change of 0.63 eV, where 0.5 was allowed and predicting no change gives 1.03", "least_change_taken_as_resolved": "0.65 eV"}}, "failed": {"barrier for electrons": "an error in a change of 1.63 eV, against a bar of 0.50 and 1.60 for predicting no change"}}, "known_limit": "Against 12 measured cases on GaN and SiC, ten of this method's conduction edges were within about 0.8 eV, as often high as low. MgO's was about 3 eV too low, and that of an oxide of Al and Ti 1.5 eV too high. So a change in the barrier for electrons between insulators was no better than predicting none.", "caveats": ["By our own rule, a cell is partly crystallised if its cations' strongest Bragg peak is over half a perfect crystal's. Glassy ones have 0.15 to 0.4 of it, and some lie between.", "The hybrid's gaps of these glasses can miss those of real films by about 2 eV either way. Silica's is 9.9 eV against a measured 8.9 (Afanas'ev and Stesmans, 2000), and MgO's barriers on GaN are 2.3 eV for holes and 0.1 for electrons, against a measured 1.2 and 2.8 (Supardan and colleagues, 2019)."], "quench_ps": 13.8, "partly_crystallised": false, "strongest_bragg_peak_of_the_cations": 0.438, "barriers_ev": {"electrons": -0.405, "holes": 2.792}, "r2scan_gap_at_one_k_point_ev": 2.099, "largest_force_left_ev_angstrom": 0.171, "structure_from_learned_potential": {"lattice_angstrom": [[9.228, 5.328, 0.0], [-9.228, 5.328, 0.0], [0.0, 0.0, 44.994]], "sites_fractional": [["Si", 0.9982, 0.5011, 0.607], ["Si", 0.1642, 0.8318, 0.6106], ["Si", 0.0046, 0.0033, 0.6112], ["Si", 0.1682, 0.3359, 0.6092], ["Si", 0.3291, 0.6663, 0.608], ["Si", 0.3371, 0.1673, 0.61], ["Si", 0.4989, 0.5019, 0.6088], ["Si", 0.6622, 0.8294, 0.6106], ["Si", 0.5005, 0.9992, 0.6087], ["Si", 0.6701, 0.3331, 0.6085], ["Si", 0.8295, 0.6645, 0.609], ["Si", 0.8355, 0.1686, 0.6102], ["C", 0.1647, 0.6684, 0.5945], ["C", 0.3321, 0.9985, 0.5959], ["C", 0.1696, 0.1685, 0.5959], ["C", 0.3325, 0.5006, 0.5947], ["C", 0.4993, 0.8324, 0.5952], ["C", 0.5019, 0.3345, 0.5957], ["C", 0.6651, 0.6673, 0.595], ["C", 0.8332, 0.9991, 0.5974], ["C", 0.6686, 0.1656, 0.5951], ["C", 0.8321, 0.5003, 0.594], ["C", 0.9993, 0.8343, 0.5964], ["C", 0.0002, 0.333, 0.5951], ["Si", 0.1664, 0.6675, 0.5529], ["Si", 0.3326, 0.9995, 0.5535], ["Si", 0.1671, 0.1668, 0.5536], ["Si", 0.3331, 0.4999, 0.553], ["Si", 0.5002, 0.8332, 0.5532], ["Si", 0.5001, 0.3335, 0.5534], ["Si", 0.6664, 0.6671, 0.5532], ["Si", 0.8332, 0.9996, 0.5541], ["Si", 0.6673, 0.1664, 0.5531], ["Si", 0.8328, 0.5001, 0.5526], ["Si", 0.0001, 0.8338, 0.5538], ["Si", 0.9998, 0.3328, 0.5531], ["C", 0.1667, 0.5, 0.5392], ["C", 0.3333, 0.8333, 0.5392], ["C", 0.1667, 1.0, 0.5392], ["C", 0.3333, 0.3333, 0.5392], ["C", 0.5, 0.6667, 0.5392], ["C", 0.5, 0.1667, 0.5392], ["C", 0.6667, 0.5, 0.5392], ["C", 0.8333, 0.8333, 0.5392], ["C", 0.6667, 1.0, 0.5392], ["C", 0.8333, 0.3333, 0.5392], ["C", 0.0, 0.6667, 0.5392], ["C", 0.0, 0.1667, 0.5392], ["Si", 0.1667, 0.5, 0.4971], ["Si", 0.3333, 0.8333, 0.4971], ["Si", 0.1667, 1.0, 0.4971], ["Si", 0.3333, 0.3333, 0.4971], ["Si", 0.5, 0.6667, 0.4971], ["Si", 0.5, 0.1667, 0.4971], ["Si", 0.6667, 0.5, 0.4971], ["Si", 0.8333, 0.8333, 0.4971], ["Si", 0.6667, 1.0, 0.4971], ["Si", 0.8333, 0.3333, 0.4971], ["Si", 0.0, 0.6667, 0.4971], ["Si", 0.0, 0.1667, 0.4971], ["C", 0.1667, 0.6667, 0.4831], ["C", 0.3333, 0.0, 0.4831], ["C", 0.1667, 0.1667, 0.4831], ["C", 0.3333, 0.5, 0.4831], ["C", 0.5, 0.8333, 0.4831], ["C", 0.5, 0.3333, 0.4831], ["C", 0.6667, 0.6667, 0.4831], ["C", 0.8333, 0.0, 0.4831], ["C", 0.6667, 0.1667, 0.4831], ["C", 0.8333, 0.5, 0.4831], ["C", 0.0, 0.8333, 0.4831], ["C", 0.0, 0.3333, 0.4831], ["Si", 0.1667, 0.6667, 0.4412], ["Si", 0.3333, 0.0, 0.4412], ["Si", 0.1667, 0.1667, 0.4412], ["Si", 0.3333, 0.5, 0.4412], ["Si", 0.5, 0.8333, 0.4412], ["Si", 0.5, 0.3333, 0.4412], ["Si", 0.6667, 0.6667, 0.4412], ["Si", 0.8333, 0.0, 0.4412], ["Si", 0.6667, 0.1667, 0.4412], ["Si", 0.8333, 0.5, 0.4412], ["Si", 0.0, 0.8333, 0.4412], ["Si", 0.0, 0.3333, 0.4412], ["C", 1.0, 0.5, 0.4273], ["C", 0.1667, 0.8333, 0.4273], ["C", 0.0, 0.0, 0.4273], ["C", 0.1667, 0.3333, 0.4273], ["C", 0.3333, 0.6667, 0.4273], ["C", 0.3333, 0.1667, 0.4273], ["C", 0.5, 0.5, 0.4273], ["C", 0.6667, 0.8333, 0.4273], ["C", 0.5, 1.0, 0.4273], ["C", 0.6667, 0.3333, 0.4273], ["C", 0.8333, 0.6667, 0.4273], ["C", 0.8333, 0.1667, 0.4273], ["Si", 1.0, 0.5, 0.3852], ["Si", 0.1667, 0.8333, 0.3852], ["Si", 0.0, 0.0, 0.3852], ["Si", 0.1667, 0.3333, 0.3852], ["Si", 0.3333, 0.6667, 0.3852], ["Si", 0.3333, 0.1667, 0.3852], ["Si", 0.5, 0.5, 0.3852], ["Si", 0.6667, 0.8333, 0.3852], ["Si", 0.5, 1.0, 0.3852], ["Si", 0.6667, 0.3333, 0.3852], ["Si", 0.8333, 0.6667, 0.3852], ["Si", 0.8333, 0.1667, 0.3852], ["C", 0.1667, 0.6667, 0.3712], ["C", 0.3333, 0.0, 0.3712], ["C", 0.1667, 0.1667, 0.3712], ["C", 0.3333, 0.5, 0.3712], ["C", 0.5, 0.8333, 0.3712], ["C", 0.5, 0.3333, 0.3712], ["C", 0.6667, 0.6667, 0.3712], ["C", 0.8333, 0.0, 0.3712], ["C", 0.6667, 0.1667, 0.3712], ["C", 0.8333, 0.5, 0.3712], ["C", 0.0, 0.8333, 0.3712], ["C", 0.0, 0.3333, 0.3712], ["H", 0.1667, 0.6667, 0.3474], ["H", 0.3333, 0.0, 0.3474], ["H", 0.1667, 0.1667, 0.3474], ["H", 0.3333, 0.5, 0.3474], ["H", 0.5, 0.8333, 0.3474], ["H", 0.5, 0.3333, 0.3474], ["H", 0.6667, 0.6667, 0.3474], ["H", 0.8333, 0.0, 0.3474], ["H", 0.6667, 0.1667, 0.3474], ["H", 0.8333, 0.5, 0.3474], ["H", 0.0, 0.8333, 0.3474], ["H", 0.0, 0.3333, 0.3474], ["Si", 0.0112, 0.5094, 0.9999], ["Si", 0.176, 0.841, 0.9997], ["Si", 0.0021, 0.0039, 0.9978], ["Si", 0.1673, 0.3352, 0.0007], ["Si", 0.3398, 0.6775, 0.0003], ["Si", 0.3355, 0.1714, 0.0], ["Si", 0.4997, 0.5046, 0.9991], ["Si", 0.6701, 0.8372, 0.999], ["Si", 0.5062, 0.0109, 0.0002], ["Si", 0.6703, 0.3416, 0.999], ["Si", 0.8372, 0.6721, 0.0002], ["Si", 0.8374, 0.1804, 0.999], ["C", 0.1732, 0.6748, 0.0145], ["C", 0.3382, 0.0067, 0.0143], ["C", 0.1674, 0.1682, 0.0136], ["C", 0.3344, 0.5054, 0.0135], ["C", 0.5067, 0.8421, 0.0135], ["C", 0.5026, 0.339, 0.0134], ["C", 0.6688, 0.6705, 0.0136], ["C", 0.8364, 0.0073, 0.012], ["C", 0.6709, 0.1759, 0.0139], ["C", 0.8389, 0.5053, 0.013], ["C", 0.005, 0.8391, 0.0129], ["C", 0.0039, 0.3399, 0.0143], ["Si", 0.1677, 0.6679, 0.0561], ["Si", 0.3341, 0.0011, 0.056], ["Si", 0.1664, 0.1663, 0.0557], ["Si", 0.3335, 0.5009, 0.0557], ["Si", 0.5013, 0.8349, 0.0558], ["Si", 0.5005, 0.3343, 0.0556], ["Si", 0.6668, 0.6672, 0.0557], ["Si", 0.8339, 0.0014, 0.0551], ["Si", 0.6674, 0.1684, 0.0558], ["Si", 0.8341, 0.5005, 0.0556], ["Si", 0.001, 0.8347, 0.0554], ["Si", 0.0004, 0.3342, 0.056], ["C", 0.1667, 0.5, 0.0698], ["C", 0.3333, 0.8333, 0.0698], ["C", 0.1667, 1.0, 0.0698], ["C", 0.3333, 0.3333, 0.0698], ["C", 0.5, 0.6667, 0.0698], ["C", 0.5, 0.1667, 0.0698], ["C", 0.6667, 0.5, 0.0698], ["C", 0.8333, 0.8333, 0.0698], ["C", 0.6667, 1.0, 0.0698], ["C", 0.8333, 0.3333, 0.0698], ["C", 0.0, 0.6667, 0.0698], ["C", 0.0, 0.1667, 0.0698], ["Si", 0.1667, 0.5, 0.1119], ["Si", 0.3333, 0.8333, 0.1119], ["Si", 0.1667, 1.0, 0.1119], ["Si", 0.3333, 0.3333, 0.1119], ["Si", 0.5, 0.6667, 0.1119], ["Si", 0.5, 0.1667, 0.1119], ["Si", 0.6667, 0.5, 0.1119], ["Si", 0.8333, 0.8333, 0.1119], ["Si", 0.6667, 1.0, 0.1119], ["Si", 0.8333, 0.3333, 0.1119], ["Si", 0.0, 0.6667, 0.1119], ["Si", 0.0, 0.1667, 0.1119], ["C", 0.1667, 0.6667, 0.1259], ["C", 0.3333, 0.0, 0.1259], ["C", 0.1667, 0.1667, 0.1259], ["C", 0.3333, 0.5, 0.1259], ["C", 0.5, 0.8333, 0.1259], ["C", 0.5, 0.3333, 0.1259], ["C", 0.6667, 0.6667, 0.1259], ["C", 0.8333, 0.0, 0.1259], ["C", 0.6667, 0.1667, 0.1259], ["C", 0.8333, 0.5, 0.1259], ["C", 0.0, 0.8333, 0.1259], ["C", 0.0, 0.3333, 0.1259], ["Si", 0.1667, 0.6667, 0.1679], ["Si", 0.3333, 0.0, 0.1679], ["Si", 0.1667, 0.1667, 0.1679], ["Si", 0.3333, 0.5, 0.1679], ["Si", 0.5, 0.8333, 0.1679], ["Si", 0.5, 0.3333, 0.1679], ["Si", 0.6667, 0.6667, 0.1679], ["Si", 0.8333, 0.0, 0.1679], ["Si", 0.6667, 0.1667, 0.1679], ["Si", 0.8333, 0.5, 0.1679], ["Si", 0.0, 0.8333, 0.1679], ["Si", 0.0, 0.3333, 0.1679], ["C", 1.0, 0.5, 0.1817], ["C", 0.1667, 0.8333, 0.1817], ["C", 0.0, 0.0, 0.1817], ["C", 0.1667, 0.3333, 0.1817], ["C", 0.3333, 0.6667, 0.1817], ["C", 0.3333, 0.1667, 0.1817], ["C", 0.5, 0.5, 0.1817], ["C", 0.6667, 0.8333, 0.1817], ["C", 0.5, 1.0, 0.1817], ["C", 0.6667, 0.3333, 0.1817], ["C", 0.8333, 0.6667, 0.1817], ["C", 0.8333, 0.1667, 0.1817], ["Si", 1.0, 0.5, 0.2238], ["Si", 0.1667, 0.8333, 0.2238], ["Si", 0.0, 0.0, 0.2238], ["Si", 0.1667, 0.3333, 0.2238], ["Si", 0.3333, 0.6667, 0.2238], ["Si", 0.3333, 0.1667, 0.2238], ["Si", 0.5, 0.5, 0.2238], ["Si", 0.6667, 0.8333, 0.2238], ["Si", 0.5, 1.0, 0.2238], ["Si", 0.6667, 0.3333, 0.2238], ["Si", 0.8333, 0.6667, 0.2238], ["Si", 0.8333, 0.1667, 0.2238], ["C", 0.1667, 0.6667, 0.2379], ["C", 0.3333, 0.0, 0.2379], ["C", 0.1667, 0.1667, 0.2379], ["C", 0.3333, 0.5, 0.2379], ["C", 0.5, 0.8333, 0.2379], ["C", 0.5, 0.3333, 0.2379], ["C", 0.6667, 0.6667, 0.2379], ["C", 0.8333, 0.0, 0.2379], ["C", 0.6667, 0.1667, 0.2379], ["C", 0.8333, 0.5, 0.2379], ["C", 0.0, 0.8333, 0.2379], ["C", 0.0, 0.3333, 0.2379], ["H", 0.1667, 0.6667, 0.2616], ["H", 0.3333, 0.0, 0.2616], ["H", 0.1667, 0.1667, 0.2616], ["H", 0.3333, 0.5, 0.2616], ["H", 0.5, 0.8333, 0.2616], ["H", 0.5, 0.3333, 0.2616], ["H", 0.6667, 0.6667, 0.2616], ["H", 0.8333, 0.0, 0.2616], ["H", 0.6667, 0.1667, 0.2616], ["H", 0.8333, 0.5, 0.2616], ["H", 0.0, 0.8333, 0.2616], ["H", 0.0, 0.3333, 0.2616], ["O", 0.0002, 0.0012, 0.9605], ["O", 0.2031, 0.5125, 0.8504], ["Y", 0.1898, 0.1798, 0.8063], ["O", 0.2074, 0.7256, 0.7899], ["O", 0.1031, 0.9935, 0.9033], ["O", 0.6452, 0.1716, 0.8172], ["Y", 0.745, 0.3956, 0.7951], ["O", 0.5932, 0.6035, 0.855], ["Y", 0.6627, 0.6495, 0.9338], ["O", 0.7696, 0.5516, 0.7025], ["O", 0.8183, 0.8619, 0.7197], ["O", 0.1947, 0.8021, 0.9005], ["O", 0.1839, 0.47, 0.7556], ["Y", 0.3423, 0.9565, 0.6788], ["O", 0.0176, 0.7731, 0.7481], ["O", 0.5269, 0.19, 0.6966], ["O", 0.5043, 0.0026, 0.6449], ["Y", 0.4479, 0.652, 0.6753], ["O", 0.0182, 0.2564, 0.8178], ["O", 0.6736, 0.023, 0.698], ["O", 0.3485, 0.6951, 0.9639], ["O", 0.0696, 0.493, 0.9038], ["O", 0.0325, 0.5193, 0.9638], ["Y", 0.5838, 0.4081, 0.6766], ["Y", 0.042, 0.0012, 0.7395], ["O", 0.2247, 0.0372, 0.708], ["O", 0.7822, 0.3306, 0.8865], ["O", 0.9892, 0.179, 0.9032], ["O", 0.5648, 0.6726, 0.7553], ["O", 0.2544, 0.2014, 0.7581], ["Y", 0.9747, 0.3305, 0.8689], ["O", 0.1588, 0.8243, 0.6477], ["Y", 0.2361, 0.5093, 0.9349], ["Y", 0.1892, 0.187, 0.9308], ["Y", 0.6085, 0.1304, 0.871], ["O", 0.6694, 0.3455, 0.9619], ["O", 0.7853, 0.0606, 0.857], ["Y", 0.8219, 0.6066, 0.861], ["O", 0.0167, 0.0191, 0.6477], ["Mg", 0.6603, 0.1566, 0.6686], ["Y", 0.2129, 0.2096, 0.6778], ["O", 0.4943, 0.5098, 0.963], ["O", 0.3435, 0.7712, 0.7075], ["O", 0.7812, 0.6303, 0.7978], ["Y", 0.9633, 0.3055, 0.7369], ["Y", 0.2511, 0.9871, 0.8691], ["Y", 0.7655, 0.65, 0.7428], ["Y", 0.3903, 0.8669, 0.9297], ["O", 0.3453, 0.1683, 0.6466], ["Y", 0.582, 0.6448, 0.8054], ["O", 0.8079, 0.1007, 0.7591], ["O", 0.9938, 0.5002, 0.6431], ["O", 0.6503, 0.8179, 0.6476], ["Mg", 0.0163, 0.3625, 0.6665], ["O", 0.162, 0.3255, 0.9644], ["O", 0.022, 0.1753, 0.7046], ["O", 0.1927, 0.8468, 0.9634], ["O", 0.6733, 0.8315, 0.962], ["Y", 0.6171, 0.9182, 0.7395], ["O", 0.5931, 0.852, 0.813], ["O", 0.2108, 0.1859, 0.8552], ["O", 0.4763, 0.9985, 0.7592], ["O", 0.336, 0.1726, 0.9635], ["O", 0.8377, 0.2016, 0.9628], ["Y", 0.8618, 0.4289, 0.9311], ["O", 0.3977, 0.6889, 0.9004], ["Y", 0.9596, 0.0077, 0.8711], ["O", 0.8421, 0.1785, 0.6477], ["O", 0.4347, 0.1216, 0.9011], ["Y", 0.7965, 0.0788, 0.8073], ["Y", 0.8315, 0.9791, 0.6773], ["O", 0.9221, 0.5036, 0.8323], ["Y", 0.9664, 0.635, 0.6745], ["O", 0.9929, 0.9828, 0.7892], ["Mg", 0.5004, 0.1874, 0.9425], ["Y", 0.1632, 0.6648, 0.7404], ["Y", 0.801, 0.0279, 0.9333], ["Y", 0.3492, 0.4281, 0.8618], ["O", 0.4156, 0.9087, 0.8555], ["O", 0.9888, 0.8241, 0.8498], ["O", 0.6782, 0.3265, 0.6447], ["Y", 0.5851, 0.8247, 0.8709], ["O", 0.8199, 0.65, 0.6448], ["O", 0.609, 0.9866, 0.9067], ["O", 0.3646, 0.4404, 0.8053], ["O", 0.1656, 0.3406, 0.6459], ["O", 0.0204, 0.4799, 0.7031], ["Mg", 0.2203, 0.6594, 0.8787], ["Y", 0.1147, 0.4917, 0.8045], ["O", 0.8374, 0.6741, 0.9636], ["O", 0.2549, 0.0015, 0.815], ["Y", 0.4381, 0.1653, 0.7409], ["O", 0.9283, 0.4419, 0.7697], ["O", 0.394, 0.4264, 0.7013], ["Y", 0.0282, 0.8085, 0.9317], ["O", 0.8337, 0.6068, 0.9087], ["O", 0.5829, 0.3901, 0.7591], ["O", 0.5092, 0.0274, 0.9639], ["Y", 0.3751, 0.4411, 0.7513], ["O", 0.4952, 0.508, 0.6452], ["Y", 0.4159, 0.9296, 0.8061], ["O", 0.7707, 0.8418, 0.8995], ["O", 0.322, 0.3923, 0.9081], ["O", 0.3202, 0.6642, 0.644], ["Y", 0.035, 0.8015, 0.8011]]}, "structure_after_r2scan": {"lattice_angstrom": [[9.228, 5.328, 0.0], [-9.228, 5.328, 0.0], [0.0, 0.0, 44.994]], "sites_fractional": [["Si", 0.9986, 0.5005, 0.6074], ["Si", 0.1626, 0.8285, 0.6103], ["Si", 0.0029, 0.9996, 0.6103], ["Si", 0.1699, 0.3337, 0.6101], ["Si", 0.3294, 0.6661, 0.6085], ["Si", 0.3379, 0.1652, 0.6097], ["Si", 0.5013, 0.4978, 0.6086], ["Si", 0.6588, 0.8247, 0.6107], ["Si", 0.5013, 0.997, 0.6086], ["Si", 0.6711, 0.3304, 0.6088], ["Si", 0.8315, 0.6662, 0.6091], ["Si", 0.8347, 0.1644, 0.6101], ["C", 0.1648, 0.666, 0.5945], ["C", 0.3323, 0.9962, 0.5961], ["C", 0.1694, 0.1667, 0.5962], ["C", 0.3338, 0.4995, 0.5956], ["C", 0.4985, 0.8304, 0.595], ["C", 0.5028, 0.3315, 0.5954], ["C", 0.6653, 0.6649, 0.5951], ["C", 0.8316, 0.9954, 0.5973], ["C", 0.6689, 0.1636, 0.595], ["C", 0.8324, 0.4997, 0.5945], ["C", 0.0, 0.8332, 0.5957], ["C", 0.0011, 0.3316, 0.5959], ["Si", 0.1664, 0.667, 0.5529], ["Si", 0.3326, 0.9989, 0.5536], ["Si", 0.1672, 0.1667, 0.5537], ["Si", 0.3332, 0.4997, 0.5533], ["Si", 0.4999, 0.8327, 0.5532], ["Si", 0.5006, 0.333, 0.5533], ["Si", 0.6664, 0.6666, 0.5532], ["Si", 0.8325, 0.9986, 0.554], ["Si", 0.6673, 0.1661, 0.5532], ["Si", 0.8328, 0.5, 0.5529], ["Si", 0.0002, 0.8335, 0.5535], ["Si", 0.0002, 0.3327, 0.5534], ["C", 0.1667, 0.5, 0.5392], ["C", 0.3333, 0.8333, 0.5392], ["C", 0.1667, 1.0, 0.5392], ["C", 0.3333, 0.3333, 0.5392], ["C", 0.5, 0.6667, 0.5392], ["C", 0.5, 0.1667, 0.5392], ["C", 0.6667, 0.5, 0.5392], ["C", 0.8333, 0.8333, 0.5392], ["C", 0.6667, 1.0, 0.5392], ["C", 0.8333, 0.3333, 0.5392], ["C", 0.0, 0.6667, 0.5392], ["C", 0.0, 0.1667, 0.5392], ["Si", 0.1667, 0.5, 0.4971], ["Si", 0.3333, 0.8333, 0.4971], ["Si", 0.1667, 1.0, 0.4971], ["Si", 0.3333, 0.3333, 0.4971], ["Si", 0.5, 0.6667, 0.4971], ["Si", 0.5, 0.1667, 0.4971], ["Si", 0.6667, 0.5, 0.4971], ["Si", 0.8333, 0.8333, 0.4971], ["Si", 0.6667, 1.0, 0.4971], ["Si", 0.8333, 0.3333, 0.4971], ["Si", 0.0, 0.6667, 0.4971], ["Si", 0.0, 0.1667, 0.4971], ["C", 0.1667, 0.6667, 0.4831], ["C", 0.3333, 0.0, 0.4831], ["C", 0.1667, 0.1667, 0.4831], ["C", 0.3333, 0.5, 0.4831], ["C", 0.5, 0.8333, 0.4831], ["C", 0.5, 0.3333, 0.4831], ["C", 0.6667, 0.6667, 0.4831], ["C", 0.8333, 0.0, 0.4831], ["C", 0.6667, 0.1667, 0.4831], ["C", 0.8333, 0.5, 0.4831], ["C", 0.0, 0.8333, 0.4831], ["C", 0.0, 0.3333, 0.4831], ["Si", 0.1667, 0.6667, 0.4412], ["Si", 0.3333, 0.0, 0.4412], ["Si", 0.1667, 0.1667, 0.4412], ["Si", 0.3333, 0.5, 0.4412], ["Si", 0.5, 0.8333, 0.4412], ["Si", 0.5, 0.3333, 0.4412], ["Si", 0.6667, 0.6667, 0.4412], ["Si", 0.8333, 0.0, 0.4412], ["Si", 0.6667, 0.1667, 0.4412], ["Si", 0.8333, 0.5, 0.4412], ["Si", 0.0, 0.8333, 0.4412], ["Si", 0.0, 0.3333, 0.4412], ["C", 1.0, 0.5, 0.4273], ["C", 0.1667, 0.8333, 0.4273], ["C", 0.0, 0.0, 0.4273], ["C", 0.1667, 0.3333, 0.4273], ["C", 0.3333, 0.6667, 0.4273], ["C", 0.3333, 0.1667, 0.4273], ["C", 0.5, 0.5, 0.4273], ["C", 0.6667, 0.8333, 0.4273], ["C", 0.5, 1.0, 0.4273], ["C", 0.6667, 0.3333, 0.4273], ["C", 0.8333, 0.6667, 0.4273], ["C", 0.8333, 0.1667, 0.4273], ["Si", 1.0, 0.5, 0.3852], ["Si", 0.1667, 0.8333, 0.3852], ["Si", 0.0, 0.0, 0.3852], ["Si", 0.1667, 0.3333, 0.3852], ["Si", 0.3333, 0.6667, 0.3852], ["Si", 0.3333, 0.1667, 0.3852], ["Si", 0.5, 0.5, 0.3852], ["Si", 0.6667, 0.8333, 0.3852], ["Si", 0.5, 1.0, 0.3852], ["Si", 0.6667, 0.3333, 0.3852], ["Si", 0.8333, 0.6667, 0.3852], ["Si", 0.8333, 0.1667, 0.3852], ["C", 0.1667, 0.6667, 0.3712], ["C", 0.3333, 0.0, 0.3712], ["C", 0.1667, 0.1667, 0.3712], ["C", 0.3333, 0.5, 0.3712], ["C", 0.5, 0.8333, 0.3712], ["C", 0.5, 0.3333, 0.3712], ["C", 0.6667, 0.6667, 0.3712], ["C", 0.8333, 0.0, 0.3712], ["C", 0.6667, 0.1667, 0.3712], ["C", 0.8333, 0.5, 0.3712], ["C", 0.0, 0.8333, 0.3712], ["C", 0.0, 0.3333, 0.3712], ["H", 0.1667, 0.6667, 0.3474], ["H", 0.3333, 0.0, 0.3474], ["H", 0.1667, 0.1667, 0.3474], ["H", 0.3333, 0.5, 0.3474], ["H", 0.5, 0.8333, 0.3474], ["H", 0.5, 0.3333, 0.3474], ["H", 0.6667, 0.6667, 0.3474], ["H", 0.8333, 0.0, 0.3474], ["H", 0.6667, 0.1667, 0.3474], ["H", 0.8333, 0.5, 0.3474], ["H", 0.0, 0.8333, 0.3474], ["H", 0.0, 0.3333, 0.3474], ["Si", 0.003, 0.5083, 0.9996], ["Si", 0.1741, 0.8385, 0.0], ["Si", 0.9973, 0.999, 0.9988], ["Si", 0.1619, 0.3279, 0.0001], ["Si", 0.3327, 0.6695, 0.0002], ["Si", 0.3322, 0.1667, 0.0003], ["Si", 0.4944, 0.4988, 0.9994], ["Si", 0.6632, 0.8285, 0.9993], ["Si", 0.502, 0.004, 0.0002], ["Si", 0.6664, 0.3364, 0.9987], ["Si", 0.8341, 0.6692, 0.0009], ["Si", 0.8326, 0.1726, 0.9989], ["C", 0.1684, 0.6702, 0.0144], ["C", 0.3363, 0.0035, 0.0146], ["C", 0.1642, 0.164, 0.014], ["C", 0.3294, 0.4994, 0.0134], ["C", 0.5007, 0.8351, 0.0134], ["C", 0.4995, 0.3349, 0.0132], ["C", 0.6644, 0.6648, 0.0139], ["C", 0.8307, 0.0013, 0.0122], ["C", 0.6675, 0.1708, 0.0136], ["C", 0.8329, 0.5014, 0.0135], ["C", 0.0026, 0.8356, 0.0134], ["C", 0.9995, 0.3369, 0.0131], ["Si", 0.1668, 0.6671, 0.056], ["Si", 0.3338, 0.0005, 0.0561], ["Si", 0.166, 0.1656, 0.0559], ["Si", 0.3324, 0.4997, 0.0557], ["Si", 0.5002, 0.8337, 0.0557], ["Si", 0.5002, 0.3337, 0.0555], ["Si", 0.6659, 0.666, 0.0558], ["Si", 0.8326, 0.0003, 0.0552], ["Si", 0.6669, 0.1676, 0.0557], ["Si", 0.8329, 0.4997, 0.0557], ["Si", 0.0009, 0.8341, 0.0556], ["Si", 0.9997, 0.334, 0.0555], ["C", 0.1667, 0.5, 0.0698], ["C", 0.3333, 0.8333, 0.0698], ["C", 0.1667, 1.0, 0.0698], ["C", 0.3333, 0.3333, 0.0698], ["C", 0.5, 0.6667, 0.0698], ["C", 0.5, 0.1667, 0.0698], ["C", 0.6667, 0.5, 0.0698], ["C", 0.8333, 0.8333, 0.0698], ["C", 0.6667, 1.0, 0.0698], ["C", 0.8333, 0.3333, 0.0698], ["C", 0.0, 0.6667, 0.0698], ["C", 0.0, 0.1667, 0.0698], ["Si", 0.1667, 0.5, 0.1119], ["Si", 0.3333, 0.8333, 0.1119], ["Si", 0.1667, 1.0, 0.1119], ["Si", 0.3333, 0.3333, 0.1119], ["Si", 0.5, 0.6667, 0.1119], ["Si", 0.5, 0.1667, 0.1119], ["Si", 0.6667, 0.5, 0.1119], ["Si", 0.8333, 0.8333, 0.1119], ["Si", 0.6667, 1.0, 0.1119], ["Si", 0.8333, 0.3333, 0.1119], ["Si", 0.0, 0.6667, 0.1119], ["Si", 0.0, 0.1667, 0.1119], ["C", 0.1667, 0.6667, 0.1259], ["C", 0.3333, 0.0, 0.1259], ["C", 0.1667, 0.1667, 0.1259], ["C", 0.3333, 0.5, 0.1259], ["C", 0.5, 0.8333, 0.1259], ["C", 0.5, 0.3333, 0.1259], ["C", 0.6667, 0.6667, 0.1259], ["C", 0.8333, 0.0, 0.1259], ["C", 0.6667, 0.1667, 0.1259], ["C", 0.8333, 0.5, 0.1259], ["C", 0.0, 0.8333, 0.1259], ["C", 0.0, 0.3333, 0.1259], ["Si", 0.1667, 0.6667, 0.1679], ["Si", 0.3333, 0.0, 0.1679], ["Si", 0.1667, 0.1667, 0.1679], ["Si", 0.3333, 0.5, 0.1679], ["Si", 0.5, 0.8333, 0.1679], ["Si", 0.5, 0.3333, 0.1679], ["Si", 0.6667, 0.6667, 0.1679], ["Si", 0.8333, 0.0, 0.1679], ["Si", 0.6667, 0.1667, 0.1679], ["Si", 0.8333, 0.5, 0.1679], ["Si", 0.0, 0.8333, 0.1679], ["Si", 0.0, 0.3333, 0.1679], ["C", 1.0, 0.5, 0.1817], ["C", 0.1667, 0.8333, 0.1817], ["C", 0.0, 0.0, 0.1817], ["C", 0.1667, 0.3333, 0.1817], ["C", 0.3333, 0.6667, 0.1817], ["C", 0.3333, 0.1667, 0.1817], ["C", 0.5, 0.5, 0.1817], ["C", 0.6667, 0.8333, 0.1817], ["C", 0.5, 1.0, 0.1817], ["C", 0.6667, 0.3333, 0.1817], ["C", 0.8333, 0.6667, 0.1817], ["C", 0.8333, 0.1667, 0.1817], ["Si", 1.0, 0.5, 0.2238], ["Si", 0.1667, 0.8333, 0.2238], ["Si", 0.0, 0.0, 0.2238], ["Si", 0.1667, 0.3333, 0.2238], ["Si", 0.3333, 0.6667, 0.2238], ["Si", 0.3333, 0.1667, 0.2238], ["Si", 0.5, 0.5, 0.2238], ["Si", 0.6667, 0.8333, 0.2238], ["Si", 0.5, 1.0, 0.2238], ["Si", 0.6667, 0.3333, 0.2238], ["Si", 0.8333, 0.6667, 0.2238], ["Si", 0.8333, 0.1667, 0.2238], ["C", 0.1667, 0.6667, 0.2379], ["C", 0.3333, 0.0, 0.2379], ["C", 0.1667, 0.1667, 0.2379], ["C", 0.3333, 0.5, 0.2379], ["C", 0.5, 0.8333, 0.2379], ["C", 0.5, 0.3333, 0.2379], ["C", 0.6667, 0.6667, 0.2379], ["C", 0.8333, 0.0, 0.2379], ["C", 0.6667, 0.1667, 0.2379], ["C", 0.8333, 0.5, 0.2379], ["C", 0.0, 0.8333, 0.2379], ["C", 0.0, 0.3333, 0.2379], ["H", 0.1667, 0.6667, 0.2616], ["H", 0.3333, 0.0, 0.2616], ["H", 0.1667, 0.1667, 0.2616], ["H", 0.3333, 0.5, 0.2616], ["H", 0.5, 0.8333, 0.2616], ["H", 0.5, 0.3333, 0.2616], ["H", 0.6667, 0.6667, 0.2616], ["H", 0.8333, 0.0, 0.2616], ["H", 0.6667, 0.1667, 0.2616], ["H", 0.8333, 0.5, 0.2616], ["H", 0.0, 0.8333, 0.2616], ["H", 0.0, 0.3333, 0.2616], ["O", 0.989, 0.9958, 0.9621], ["O", 0.1949, 0.4643, 0.85], ["Y", 0.1696, 0.1165, 0.8059], ["O", 0.1913, 0.6724, 0.7882], ["O", 0.0886, 0.9398, 0.9052], ["O", 0.633, 0.1378, 0.8191], ["Y", 0.7235, 0.3508, 0.7937], ["O", 0.588, 0.5383, 0.8536], ["Y", 0.6658, 0.6202, 0.9342], ["O", 0.7426, 0.5058, 0.7003], ["O", 0.7898, 0.8143, 0.717], ["O", 0.1916, 0.7551, 0.9004], ["O", 0.1646, 0.4181, 0.7553], ["Y", 0.3374, 0.9129, 0.6773], ["O", 0.9977, 0.7108, 0.7419], ["O", 0.5109, 0.1475, 0.6962], ["O", 0.5088, 0.9969, 0.6449], ["Y", 0.4275, 0.6094, 0.6744], ["O", 0.0052, 0.2039, 0.8187], ["O", 0.7171, 0.0506, 0.7031], ["O", 0.3351, 0.6756, 0.9636], ["O", 0.0754, 0.441, 0.9065], ["O", 0.0072, 0.5286, 0.9632], ["Y", 0.5508, 0.3595, 0.6761], ["Y", 0.0289, 0.9486, 0.7383], ["O", 0.2146, 0.9894, 0.7069], ["O", 0.789, 0.3065, 0.883], ["O", 0.9788, 0.1295, 0.9033], ["O", 0.5454, 0.6242, 0.7559], ["O", 0.2417, 0.1473, 0.7585], ["Y", 0.9771, 0.2799, 0.8699], ["O", 0.1538, 0.817, 0.6472], ["Y", 0.2766, 0.4868, 0.9351], ["Y", 0.17, 0.1432, 0.9311], ["Y", 0.603, 0.0988, 0.8711], ["O", 0.6657, 0.3355, 0.9614], ["O", 0.778, 0.0189, 0.8573], ["Y", 0.8084, 0.5428, 0.8631], ["O", 0.0118, 0.0107, 0.6471], ["Mg", 0.6638, 0.1454, 0.6695], ["Y", 0.1946, 0.171, 0.6773], ["O", 0.4823, 0.4992, 0.9627], ["O", 0.3594, 0.739, 0.7085], ["O", 0.7656, 0.5847, 0.7929], ["Y", 0.9198, 0.2335, 0.7332], ["Y", 0.2397, 0.9394, 0.8695], ["Y", 0.7433, 0.6032, 0.741], ["Y", 0.393, 0.8479, 0.9298], ["O", 0.3496, 0.1687, 0.6463], ["Y", 0.572, 0.5984, 0.8051], ["O", 0.8023, 0.0346, 0.7608], ["O", 0.9941, 0.5012, 0.6437], ["O", 0.6402, 0.8077, 0.6476], ["Mg", 0.0118, 0.3554, 0.6641], ["O", 0.1538, 0.3078, 0.9639], ["O", 0.015, 0.1179, 0.7078], ["O", 0.1953, 0.8462, 0.9638], ["O", 0.6593, 0.8103, 0.9626], ["Y", 0.6109, 0.8762, 0.7379], ["O", 0.5808, 0.8037, 0.8161], ["O", 0.196, 0.1311, 0.8551], ["O", 0.4795, 0.9613, 0.7611], ["O", 0.3327, 0.1646, 0.9639], ["O", 0.8317, 0.1846, 0.9619], ["Y", 0.8623, 0.3756, 0.9319], ["O", 0.4016, 0.6593, 0.9006], ["Y", 0.944, 0.9491, 0.8723], ["O", 0.8416, 0.1679, 0.6476], ["O", 0.4278, 0.0836, 0.9017], ["Y", 0.7757, 0.044, 0.8081], ["Y", 0.8234, 0.9539, 0.6764], ["O", 0.9176, 0.4797, 0.8272], ["Y", 0.9446, 0.6184, 0.6756], ["O", 0.9881, 0.9194, 0.7874], ["Mg", 0.4922, 0.1707, 0.9428], ["Y", 0.1522, 0.6093, 0.7379], ["Y", 0.796, 0.9961, 0.9351], ["Y", 0.3426, 0.3742, 0.8596], ["O", 0.4158, 0.877, 0.8558], ["O", 0.9684, 0.7673, 0.8506], ["O", 0.6806, 0.3202, 0.6451], ["Y", 0.5787, 0.7935, 0.8705], ["O", 0.8304, 0.6678, 0.6451], ["O", 0.6091, 0.9601, 0.9066], ["O", 0.3572, 0.3873, 0.8052], ["O", 0.1708, 0.3363, 0.6474], ["O", 0.01, 0.4412, 0.7034], ["Mg", 0.2138, 0.6058, 0.8807], ["Y", 0.0916, 0.4349, 0.803], ["O", 0.8371, 0.6765, 0.9645], ["O", 0.2376, 0.9413, 0.8165], ["Y", 0.4229, 0.1145, 0.7404], ["O", 0.8949, 0.3563, 0.7706], ["O", 0.373, 0.384, 0.7013], ["Y", 0.0259, 0.7456, 0.9325], ["O", 0.8231, 0.5574, 0.9108], ["O", 0.5643, 0.3397, 0.7574], ["O", 0.5062, 0.014, 0.9637], ["Y", 0.3551, 0.3893, 0.7517], ["O", 0.4998, 0.4949, 0.6451], ["Y", 0.3968, 0.8735, 0.8061], ["O", 0.7555, 0.8008, 0.9004], ["O", 0.3221, 0.3458, 0.9066], ["O", 0.3218, 0.6698, 0.6448], ["Y", 0.0145, 0.7356, 0.8021]]}, "definitions": "The barrier for holes is the channel's valence edge less the insulator's, and that for electrons is the insulator's conduction edge less the channel's. By our own rule, the glass's valence edge passes over one filled level for every 20 anions, which in oxides usually puts it 0.2 to 0.7 eV under the highest, and with nitrogen can put it further. Its conduction edge passes over up to as many empty levels that are spread over fewer than ten atoms.", "run_times": ["r²SCAN and HSE06 on the channel's crystal (8 atoms): 8 s on 16 vCPUs (Intel Xeon).", "melt, quench and vibrations of the glass with PET-MAD, 6 runs (98 atoms): 1,147 to 1,421 s each on 4 vCPUs (AMD EPYC, Intel Xeon).", "r²SCAN relaxation of the glass in the DFT code, 6 runs (98 atoms): 162 to 300 s each on 16 vCPUs (AMD EPYC, Intel Xeon).", "levels of the glass in the DFT code, once with HSE06 and twice with dielectric-dependent PBE0, 6 runs (98 atoms): 188 to 278 s each on 16 vCPUs (AMD EPYC).", "melt and quench of the insulator on the channel with PET-MAD, 10 runs (273 atoms): 613 to 1,813 s each on 16 vCPUs (AMD EPYC, Intel Xeon).", "r²SCAN relaxation of the stack in the DFT code, 10 runs (369 atoms): 160 to 442 s each on 16 vCPUs (AMD EPYC, Intel Xeon)."]}